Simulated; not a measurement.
{"formula": "Tl2PdI2Cl4", "space_group": "C2/m", "property": "effective masses", "method": {"name": "r²SCAN+rVV10 without spin–orbit coupling or phonons, as the bare bands' conductivity masses, averaged over each edge's carriers at 300 K", "program": "The DFT code and BoltzTraP2 26.3.1"}, "notes": ["A carrier's mass is the harmonic mean over directions.", "The distance to the next band is the least at one k-point, among the states within 0.1 eV of the edge.", "Spin–orbit coupling on its heavy atoms can change the masses markedly.", "Coordinates of k are in the reciprocal axes of the conventional cell."], "caution": "Some of these results are doubtful; see the notes after them.", "structure": {"cell": {"a": 11.119, "b": 7.118, "c": 8.761, "beta": 129.89}, "sites": [["Tl", "4i", 0.2543, 0, 0.7687], ["Pd", "2a", 0, 0, 0], ["I", "4i", 0.3335, 0, 0.3678], ["Cl", "8j", 0.0362, 0.2315, 0.8475]], "relaxed_in": "r²SCAN+rVV10", "starting_structure": "a calculated one, made by putting other elements into a structure from the Materials Project or the Crystallography Open Database and relaxing it with the learned potential PET-OMat"}, "values": {"electron_mass_mₑ": 0.19, "electron_masses_by_direction_mₑ": {"at 6° from the normal to the bc plane": 0.067, "at 6° from c": 2.6, "along b": 5.8}, "electron_density_of_states_mass_mₑ": 0.95, "effective_density_of_conduction_states_at_300_K_per_cm3": 2.3e+19, "conduction_bottom_at": "zone-boundary point k = (1, 0, −1)", "distance_to_the_next_conduction_band_eV": 0.71, "hole_mass_mₑ": 0.28, "hole_masses_by_direction_mₑ": {"at 7° from the normal to the bc plane": 0.096, "at 7° from c": 7.2, "along b": 12}, "hole_density_of_states_mass_mₑ": 2.9, "effective_density_of_valence_states_at_300_K_per_cm3": 1.2e+20, "valence_top_at": "zone-boundary point k = (1, 0, −1)", "distance_to_the_next_valence_band_eV": 0.33}, "ground_state": {"method": "r²SCAN+rVV10", "program": "dft", "energy_above_hull_meV_per_atom": 15, "magnetic_order": "none"}, "notes_on_the_results": {"notes": ["The gap of these bands, 0.59 eV, is well under HSE06's with spin–orbit coupling, 1.09, so a light band's mass is probably too light.", "The remaining notes are on the crystal's structure and ground state.", "The crystal's relaxation moved far from the starting structure.", "In our tests on compounds of Rh, Ir, Pd, Pt or Au with oxygen or a halogen, so narrow a gap in r²SCAN+rVV10 was typically 45 to 65% narrower than HSE06's, which may itself be too wide."], "on_the_method": {"known_error": "These bands' gap is far from HSE06's, which our tests don't cover, and a light band's mass can then be off by a factor of two or more."}}, "run_times": {"this_property": ["r²SCAN+rVV10 single point with band energies, 6 runs (9 atoms, 100 k-points): from 5 s (bands at 204 k-points) to 17 s (bands at 320 k-points) on 16 vCPUs, summing to 55 s.", "r²SCAN+rVV10 single point with band energies (9 atoms, 100 k-points, bands at 1 k-point): 18 s on 4 vCPUs (Intel Xeon).", "BoltzTraP2, band interpolation and Boltzmann transport (9 atoms, 3 bands, 781 irreducible k-points): 25 s on 4 vCPUs (Intel Xeon).", "Together these used 18 vCPU-minutes."]}}